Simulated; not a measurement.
{"formula": "TiTa2W2Mo4", "space_group": "C2/m", "property": "optical response and colour of a metal", "method": {"name": "r²SCAN", "program": "dft", "known_error": "In our tests on 21 metals, its reflectance near 633 nm missed the measured one by 4 percentage points in the median, but by 19 to 28 in copper, TiN and AuAl₂, and in an earlier test by 38 in VN."}, "notes": ["The spectrum is that of independent particles, without local fields or spin–orbit coupling. The free electrons' damping isn't calculated, but taken as 0.1 eV. The transitions between bands are smeared by 0.1 eV, and their lifetimes, which would smooth peaks and dips, are left out.", "A reflectance is a flat surface's at normal incidence, and the colour is that of its mirror reflection in daylight. They and ε are means over polarisations. The film is free-standing and has that mean ε, and the sunlight is AM1.5G. The sphere is far smaller than the wavelength, and a value for a range is a mean over photon energy.", "The lowest plasmon is taken as the first energy at which ε₁ rises through zero with an ε₂ under 2, or under 5 if that zero is sharp. The strongest peak of energy loss can lie far higher. Over 8 eV ε₁ often grazes zero, so the plasmon can be many eV wide, and another zero could have counted. Its energy hasn't been tested against measurement."], "structure": {"cell": {"a": 13.579, "b": 3.176, "c": 7.101, "beta": 108.23}, "sites": [["Ti", "2a", 0, 0, 0], ["Ta", "4i", 0.1092, 0, 0.6664], ["W", "4i", 0.3291, 0, 0.9952], ["Mo", "4i", 0.2183, 0, 0.3318], ["Mo", "4i", 0.441, 0, 0.6678]], "relaxed_in": "r²SCAN", "starting_structure": "a calculated one from the Alexandria database"}, "values": {"unscreened_plasma_energy_of_free_electrons_eV": 6.15, "least_unscreened_plasma_energy_over_polarisations_eV": 5.33, "polarisation_of_plasmon_and_onset": "in the direction in which the crystal conducts best", "lowest_plasmon_eV": 15.17, "interband_onset_eV": null, "reflectance_percent": {"450 nm": 56, "550 nm": 57, "633 nm": 59, "650 nm": 59}, "permittivity_at_633_nm": {"ε1": -1.0, "ε2": 26}, "interband_ε2": {"0.5 eV": 64, "0.75 eV": 40, "1 eV": 45, "1.25 eV": 38, "1.5 eV": 32, "2 eV": 26, "3 eV": 22, "5 eV": 21}, "plasmonic_quality_−ε1/ε2_at_633_nm": 0.04, "colour_CIELAB": {"L*": 80, "a*": 1, "b*": 1, "C*": 2}, "sunlight_absorbed_by_an_opaque_piece_percent": 36, "daylight_through_a_10_nm_film_percent": 17, "width_of_hyperbolic_range_eV": 0.0, "absorption_of_a_small_sphere_in_water_um2_per_um3": {"400 to 700 nm": 11, "700 to 1350 nm": 4.0}, "mean_interband_ε2_from_800_to_2500_nm": 41}, "ground_state": {"method": "r²SCAN", "program": "dft", "energy_above_hull_meV_per_atom": 29, "magnetic_order": "none"}, "notes_on_the_results": {"notes": ["The free electrons' plasma energy is 6.15 eV (6.7 along b, 6.4 at 8° from c and 5.3 nearly perpendicular to the bc plane). The plasmon is given for light polarised in the direction in which the crystal conducts best. That polarisation's ε₁ first rises through zero at 1.98 eV, but with an ε₂ of 27 that is too damped to count as a plasmon. The lowest zero that is sharp, or has little loss, is the plasmon at 15.17 eV.", "For light polarised in the direction in which the crystal conducts best, the ε₂ of the transitions between bands is already over 1 at 0.3 eV, the lowest energy that is looked at, so no onset is given. A clear window, in which it stays under 1 just above the plasmon, is looked for only where the plasmon lies under 5 eV.", "At 633 nm, by axis, ε is −3.3 + 27i at 6° from a, −0.11 + 27i along b and 0.31 + 25i nearly perpendicular to the ab plane. Depending on the polarisation, the reflectance runs from 57 to 60%, a contrast of 3 points.", "The absorption of a small sphere of it in water has no strong, clear peak between 0.5 and 5 eV, but rises to 26 μm² per μm³ by 5 eV. The sphere's plasmon needs ε₁ near −3.5 and a small ε₂.", "From 3.15 eV to 3.96 eV, ε₁ is negative for one polarisation and positive for another, and that is the widest of several such stretches. But to count as hyperbolic it has to be larger in size than ε₂ in both, and no such range is 0.05 eV wide. Within that stretch it comes nearest at 3.24 eV, where ε is −0.49 + 20i along b and 0.53 + 19i at 38° from a."]}, "run_times": {"this_property": ["r²SCAN single point with independent-particle optics (9 atoms, 450 k-points, 152 bands, k·p interpolation between the k-points): 5.7 min on 4 vCPUs (AMD EPYC)."]}}